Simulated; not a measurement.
{"formula": "TiBrCl3", "space_group": "Pmn2_1", "property": "spin–orbit splittings at the band edges", "method": {"name": "r²SCAN with spin–orbit coupling", "program": "dft", "known_error": "In our tests on 11 semiconductors with no atom heavier than tellurium, r²SCAN's split-off energies were typically 5% under the measured ones (in Carrier and Wei, arXiv:cond-mat/0403409), while its gaps are usually too narrow, and its spin splittings have had only one test against measurement (Sakano et al., arXiv:1205.3005)."}, "notes": ["The bands, and so the gap, were made self-consistent with spin–orbit coupling, with no atom moved.", "Coordinates of k are in the reciprocal axes of the conventional cell.", "The remaining notes are on the crystal's structure and ground state.", "In a crystal of molecules, the gap in r²SCAN+rVV10 was typically 35 to 45% narrower than by G₀W₀ in our tests."], "structure": {"cell": {"a": 7.539, "b": 6.55, "c": 6.135}, "sites": [["Ti", "2a", 0, 0.1795, 0], ["Br", "2a", 0, 0.8445, 0.1208], ["Cl", "2a", 0, 0.1833, 0.6455], ["Cl", "4b", 0.2367, 0.3328, 0.1196]], "relaxed_in": "r²SCAN+rVV10", "starting_structure": "a calculated one from the Alexandria database"}, "values": {"r²SCAN_gap_without_the_coupling_eV": 3.13, "r²SCAN_gap_with_the_coupling_eV": 3.1, "valence_top_at": "zone-boundary point k = (0, 0.5, 0)", "conduction_bottom_at": "zone-boundary point k = (0.5, 0.5, 0.5)", "valence_spin_splitting_meV": 0, "valence_spin_splitting_coefficient_α_eV_Å": 0.08, "conduction_spin_splitting_meV": 0, "conduction_spin_splitting_coefficient_α_eV_Å": "under 0.05"}, "ground_state": {"method": "r²SCAN+rVV10", "program": "dft", "energy_above_hull_meV_per_atom": 13, "magnetic_order": "none"}, "notes_on_the_results": {"notes": ["Without the coupling, neither edge is a threefold level that lies clear of the other bands, so no split-off energy is given.", "Spins at the valence edge: the band's two branches lie within 1 meV of each other. Near the zone-boundary point k = (0, 0.5, 0) they part by 2αk, with a linear coefficient α of 0.08 eV Å along [1 0 0] and next to nothing across it. The spins keep mostly to one axis, along [0 1 0]. Their component along it makes up 97% of their squared length, with each direction of k weighted by its splitting squared. Rashba's pattern makes up 34% of the spins' squared length, with the same weights.", "Spins at the conduction edge: the band's two branches lie within 1 meV of each other. Near the zone-boundary point k = (0.5, 0.5, 0.5) they have no splitting that is linear in k, or one with a coefficient under 0.05 eV Å. The fit gives about 0.008, which is too small to be resolved here."]}, "run_times": {"this_property": ["r²SCAN single point, 2 runs (10 atoms): 15 s (36 k-points) and 21 s (150 k-points) on 4 vCPUs (Intel Xeon).", "r²SCAN single point with band energies (10 atoms, 36 k-points, bands at 74 k-points): 9 s on 16 vCPUs (Intel Xeon).", "r²SCAN single point with band energies (10 atoms, 36 k-points, bands at 33 k-points): 28 s on 4 vCPUs (Intel Xeon).", "r²SCAN+SOC single point with band energies (10 atoms, 36 k-points, with a search for the band edges over many further k-points): 39 s on 16 vCPUs (Intel Xeon).", "Together these used 17 vCPU-minutes."]}}